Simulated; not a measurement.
{"formula": "PbFeO(BO3)", "space_group": "Pnma", "property": "relaxed structure and ground state", "method": {"name": "vdW-DF3-opt2", "program": "VASP 6.6.1", "in_general": "The crystal is relaxed with density functional theory in VASP, a plane-wave PAW code, using vdW-DF3-opt2, a nonlocal van der Waals functional, with spin. DFT starts from a learned potential's guess (PET-MAD or PET-OMat) where that lies near the starting structure, and from the starting structure too where the guess goes far. A few collinear magnetic orders are tried wherever a moment survives, and the relaxation keeps the starting symmetry unless such an order lowers it. All this is at 0 K, for perfectly ordered crystals, without zero-point energy, spin–orbit coupling or a Hubbard U. VASP gives the energies, forces and stresses, and our own optimiser moves the atoms and the cell, with the stress corrected for the finite cutoff.", "caveats": ["Spin–orbit coupling, which is left out, may narrow or close this gap. In our tests on 186 insulators with lead, pooled over methods from PBE and r²SCAN to hybrids and G₀W₀, it took 0.3 eV off the gap in the median, and up to 1.4.", "This functional's exchange is a GGA's, which makes a magnetic insulator's gap far too narrow, or closes it. In our test rev-vdW-DF2 gave NiCl₂ 1.0 eV, where HSE06 gave 4.2."]}, "notes": ["This functional's exchange is a GGA's, which makes a magnetic insulator's gap far too narrow, or closes it. In our test rev-vdW-DF2 gave NiCl₂ 1.0 eV, where HSE06 gave 4.2."], "structure": {"cell": {"a": 6.564, "b": 5.922, "c": 8.775}, "sites": [["Pb", "4c", 0.0179, 0.25, 0.3497], ["Fe", "4a", 0, 0, 0], ["B", "4c", 0.281, 0.25, 0.7617], ["O", "4c", 0.2058, 0.25, 0.9092], ["O", "4c", 0.3865, 0.25, 0.3993], ["O", "8d", 0.1792, 0.5459, 0.189]], "relaxed_in": "vdW-DF3-opt2", "starting_structure": "a measured one from the Crystallography Open Database", "before_relaxation": {"space_group": "Pnma", "cell": {"a": 7.009, "b": 5.941, "c": 8.334}, "sites": [["Pb", "4c", 0.0562, 0.25, 0.357], ["Fe", "4a", 0, 0, 0], ["B", "4c", 0.28, 0.25, 0.7657], ["O", "4c", 0.182, 0.25, 0.9106], ["O", "4c", 0.3929, 0.25, 0.3845], ["O", "8d", 0.1697, 0.5494, 0.195]]}}, "values": {"volume_Å3_per_atom": 12.18, "density_g_per_cm3": 6.58, "formation_energy_eV_per_atom": -1.794, "band_gap_eV": 0.24, "least_direct_gap_eV": 0.28, "magnetic_order": "antiferromagnetic", "net_spin_moment_μB_per_formula_unit": 0.0, "largest_atomic_spin_moment_μB": 3.38}, "measured": ["Measured at an unlisted temperature: a = 7.009 Å, b = 5.941 Å and c = 8.334 Å (Park et al., Chemistry of Materials, 2003; COD 4000265). The relaxed volume is 1.7% smaller. In the measured cell, the relaxed fractional coordinates put every atom within 0.28 Å of its measured place. One Pb atom's 4 nearest O in the measured crystal lie at a mean of 2.36 Å, and in the relaxed one the same atoms lie at a mean of 2.44 Å. Either the calculation or the measurement may be at fault, since published coordinates are often much less sure than the cell."], "notes_on_the_results": {"notes": ["Relaxed PbFeO(BO₃): space group Pnma, 28 atoms in the primitive cell, 12.18 Å³ per atom, 6.58 g/cm³", "Neighbours: Pb has 7 O (4 at 2.35 to 2.49 and 3 at 2.85 to 2.94 Å) [2 more O at 3.51 Å]. Fe has 6 O (2 at 1.88, 2 at 2.05 and 2 at 2.16 Å) [FeO₆ octahedron, uneven bonds, angles 83 to 97°]. B has 3 O at 1.39 Å. O1 has 1 B at 1.39 Å, 2 Fe at 2.16 Å and 1 Pb at 2.94 Å. O2 has 2 Fe at 1.88 Å (104° apart) and 2 Pb at 2.35 and 2.46 Å. O3 has 1 B at 1.39 Å, 1 Fe at 2.05 Å (B–O–Fe 126°) and 2 Pb at 2.49 and 2.85 Å. The shortest Fe–Fe distance is 2.96 Å, Pb–Fe 3.41 Å and Pb–Pb 3.72 Å.", "Formation energy: −1.794 eV per atom, from fcc Pb (space group Fm-3m), ferromagnetic bcc Fe (space group Im-3m), α-rhombohedral B (space group R-3m) and O₂ molecules.", "Magnetism: antiferromagnetic, with no net moment. Spins are opposed in all of the Fe–Fe pairs at 2.96 Å. The spins form alternating (010) layers, 3.0 Å apart. The moments within atomic spheres, whose radii are about 0.4 of each atom's shortest bond and so grow with it, are Fe ±3.38, O3 ±0.05 μB.", "This is the lowest state found from 13 collinear starts. On the structure relaxed from parallel spins, rougher runs with fewer k-points give the states these energies in meV per Fe, by the share of Fe–Fe pairs that are opposed: this order (all at 2.95 Å, none at 5.51 Å and none at 6.67 Å), −184; all at 2.95 Å, half at 5.51 Å and none at 6.67 Å, −174; all at 2.95 Å, half at 5.51 Å and all at 6.67 Å, −171; all at 2.95 Å, all at 5.51 Å and none at 6.67 Å, −160; parallel, 0. With each relaxed and with the full k-points, this state lies 201 meV per Fe below parallel spins. The list leaves out further states, from −105 up.", "Band gap (vdW-DF3-opt2): 0.24 eV, indirect, from the zone-boundary point k = (0.5, 0.5, 0.5) to Γ. The least direct gap is 0.28 eV, at the zone-boundary point k = (0, 0.5, 0). Spin–orbit coupling, which is left out, may narrow or close this gap. In our tests on 186 insulators with lead, pooled over methods from PBE and r²SCAN to hybrids and G₀W₀, it took 0.3 eV off the gap in the median, and up to 1.4. Here k is in the reciprocal axes of the conventional cell."]}, "run_times": {"this_calculation": ["The learned potential PET-OMat, first guess at the structure, which DFT may not use (28 atoms): 12 s on 4 vCPUs (Intel Xeon).", "VASP, vdW-DF3-opt2 single point, 19 runs: from 1.8 min (28 atoms, 54 k-points, spin-polarised, light settings) to 33 min (56 atoms, 3×3×3 k-mesh, spin-polarised, light settings) on 32 vCPUs, summing to 2.8 h.", "The learned potential PET-OMat, finite-difference Hessian to precondition DFT's relaxation, 6 runs: from 10 s (28 atoms) to 19 s (56 atoms) on 4 vCPUs (AMD EPYC), summing to 88 s.", "VASP, vdW-DF3-opt2 relaxation, 6 runs: from 17 min (28 atoms, 36 k-points, spin-polarised, 4 steps) to 2.1 h (56 atoms, 16 k-points, spin-polarised, 9 steps) on 32 vCPUs (AMD EPYC), summing to 6.4 h.", "VASP, vdW-DF3-opt2 single point with band energies (28 atoms, 72 k-points, bands at 188 k-points, spin-polarised): 57 min on 32 vCPUs (AMD EPYC).", "Together these used 328 vCPU-hours."]}}